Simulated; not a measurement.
{"property": "core-level binding energies and their shifts (XPS)", "surface": "bare amorphous InGaZnO₄", "species": "iPrOH (isopropanol), adsorbed whole. Its O is bonded to 1 Zn of the surface. It donates 1 hydrogen bond.", "structure_from": "r²SCAN+rVV10 in our DFT code relaxed it, after a search with a learned potential. It's the lowest structure found in which the adsorbate stays whole, and its reactions, which may lead lower, weren't searched for. In that functional it lies at -1.82 eV from the clean slab and the free adsorbate.", "series": ["Core levels after adsorption of water and the alcohols, ROH, on bare amorphous InGaZnO₄, changing the group R"], "slab": "The slab was cut from a glass that the learned potential PET-MAD-S 1.6 quenched from the melt, and that r²SCAN+rVV10 relaxed to zero stress. Its lower part is held, and carries three split water molecules. That potential placed the water, and annealed the slab, and r²SCAN+rVV10 then chose among several forms. Here its cell has 52 O, 12 Zn, 12 In, 12 Ga, 14 H and 3 C in all, on 1.16 nm², which makes 0.86 of the added species per nm². This is one patch of 1.2 nm² of one glass, whose sites differ from each other and from other patches'.", "definition": "A binding energy is the energy that takes one electron out of that atom's core shell, with the other electrons relaxed and the nuclei held, as in the main line of an X-ray photoelectron spectrum (XPS). It counts from the clean face's vacuum level, with the substrate's own lines held where they are on the clean face, as spectra are aligned in practice. A measured spectrum counts from the sample's Fermi level, and so lies several eV lower, so it's the distances between the lines here, the substrate's included, that compare with one. A shift is this line less the other, so that a positive one is a higher binding energy. Its initial-state part is the change in the depth of the shell's Kohn–Sham level without a hole, and its final-state part is the rest, which is negative where the hole is better screened. Satellites, multiplets and vibrations are left out.", "method": "Plane-wave PAW DFT in VASP 6.6.1, in r²SCAN, HSE06 and PBEsol, all on that one structure, with a cutoff of 450 eV, real-space projectors, Gaussian smearing of 0.05 eV, the Γ point, and the Coulomb kernel cut off across the vacuum. The PAW files are O, Zn, In_d, Ga_d, H and C. Each energy is the difference of two self-consistent total energies, with and without the hole (ΔSCF). The hole is spherical and has no spin, and the rest of the core is frozen. The runs have no spin. The electron leaves the slab. Our own classical correction turns the thin slab, with a hole in every cell, into a thick solid with one hole. It treats the hole as a charge in a layered dielectric (after Komsa and Pasquarello, Phys. Rev. Lett. 110, 095505, 2013), whose permittivity is the slab's own answer to a field in r²SCAN. With a hole the bands' fillings are held, with few or no empty bands, so VASP's warnings of too few bands and of their order are expected. The energy is minimised until a step gains under 3 meV, or for at most 16 steps (twice, if those still gain over 30), in PBEsol from the ground state's orbitals, and then in each other functional from the last one's. That aims at the state which grows out of the ground state, though where the hole pulls an empty level down, electrons can drift into it. Charges are Bader's, from critic2, and count the hole's own. They're only a rough guide to a shift, since a hole makes its atom's basin swell, and the border between two atoms of one element moves easily. So a species' gain of Bader electrons overstates what the hole draws from the slab, most of all where its atom is bonded to the surface. A bond here is a distance within about 0.4 Å of the sum of two covalent radii.", "scale": "The calculation gives only differences, so each functional is made to match one measured line of each element, which no shift depends on: O 1s at 539.9 eV in H2O gas (as given by Ozaki et al., 2016); C 1s at 290.84 eV in CH4 gas (as given by Wang and Chong, 2025); Zn 2p3/2 at 1021.8 eV from the Fermi level in zinc (as given by the X-Ray Data Booklet), with HSE06 made to match r²SCAN on ZnMe2 gas instead; Ga 2p3/2 at 1116.4 eV from the Fermi level in gallium (as given by the X-Ray Data Booklet), with HSE06 made to match r²SCAN on GaMe3 gas instead; In 3d5/2 at 443.9 eV from the Fermi level in indium (as given by the X-Ray Data Booklet), with HSE06 made to match r²SCAN on InMe3 gas instead. ", "known_errors": "Our lab check was on OH, water and small molecules on oxides, half of them on TiO₂. r²SCAN missed 14 measured shifts between two lines of one element in one sample by 0.30 eV on average, or 11% of their mean size (HSE06 by 0.31 eV and PBEsol by 0.29 eV), and by 1.1 at most, and had the right sign in 14 of the 14 of 0.2 eV or more. It missed 4 distances between lines of unlike elements by 0.34 eV on average, or 0.16% (HSE06 by 0.26 eV and PBEsol by 0.53 eV), and by 0.5 at most. That met our own marks. It had no case like this one, with such a species on this sort of substrate, so these values' errors may be larger. The scale of Zn, Ga and In is set in a metallic crystal, and carries over to other materials less well. On such scales r²SCAN's binding energies of gases were off from measurements by -0.1 to +0.1 eV for Sn, -1.2 to -0.3 eV for Ti, -1.1 to -0.3 eV for Cr, +0.3 to +0.4 eV for Fe and +0.2 to +0.9 eV for Co (at most 0.3%), and no other element was tested. A distance between such a line and another element's has that error too, and shifts between like compounds should be surer. On the molecules by which we chose the PAW files, r²SCAN's shifts differed on average from those of all-electron PySCF, whose whole core relaxes, by 0.03 eV for O (2%; 8 molecules; 0.05 eV in the final-state part alone), 0.05 eV for C (1%; 10 molecules; 0.03 eV in the final-state part alone), 0.14 eV for Zn (6%; 3 molecules; 0.29 eV in the final-state part alone), 0.04 eV for Ga (2%; 4 molecules; 0.29 eV in the final-state part alone) and 0.04 eV for In (2%; 3 molecules; 0.08 eV in the final-state part alone). In tests on a few insulators and semiconductors, a line moved by 0.03 eV on average and 0.16 at most with the holes twice as far apart, at the same coverage (21 holes, in PBEsol); by 0.03 eV on average and 0.10 at most with a thicker slab (9 holes, in PBEsol); by 0.01 eV on average and 0.08 at most with a finer k-mesh (15 holes, in PBEsol); by 0.03 eV on average and 0.13 at most with a cutoff of 600 eV and exact projectors (9 holes, in r²SCAN). Between our thin slabs of one compound, the distance of the substrate's own lines from each other varies by up to about 0.4 eV (0.7 in SrTiO₃). No shift of a surface species from a free molecule was checked against measurements, and such a one also has the error of the face's vacuum level. The lines are for this coverage, and include the field of the species in the other cells. In three PBEsol tests outside metals, a quarter of the coverage moved a line by 0.14 to 0.37 eV, or 14 to 27% of the species' change to the vacuum level. A line also depends on its structure: bonds 0.02 Å shorter moved one molecule's Hf 4f by 0.22 eV.", "substrate": {"about": "Its own lines are of a hole on one atom near the clean slab's middle, which is only 5 Å under its outermost atoms, moved by their initial-state shifts to the mean of that element's atoms there.", "binding_energy_eV": {"In 3d5/2": {"r²SCAN": 450.38, "HSE06": 450.5, "PBEsol": 450.19}, "Ga 2p3/2": {"r²SCAN": 1123.01, "HSE06": 1123.15, "PBEsol": 1122.76}, "Zn 2p3/2": {"r²SCAN": 1027.16, "HSE06": 1027.3, "PBEsol": 1027.0}, "O 1s": {"r²SCAN": 536.04, "HSE06": 536.05, "PBEsol": 536.09}}, "standard_deviation_of_those_atoms'_levels_in_r²SCAN_eV": {"In": 0.25, "Ga": 0.2, "Zn": 0.23, "O": 0.27}, "electronic_permittivity_in_the_slab's_middle_in_r²SCAN": 4.2, "change_of_the_vacuum_level_from_the_clean_face's_in_r²SCAN_eV": -0.84}, "lines": [{"line": "O 1s", "atom": "O1", "which_is": "O in iPrOH, bonded to H and C, and to Zn of the surface", "atoms_like_it_with_itself": 1, "bond_lengths_ang": {"H": [1.01], "C": [1.46], "surface Zn": [2.01]}, "hydrogen_bonds": ["donated to O, 1.64 Å from the H"], "height_over_the_clean_face's_outermost_heavy_atom_ang": 0.1, "binding_energy_eV": {"r²SCAN": 538.69, "HSE06": 538.74, "PBEsol": 538.66}, "shifts": [{"from": "the substrate's own line", "eV": {"r²SCAN": 2.66, "HSE06": 2.69, "PBEsol": 2.58}, "initial-state_part_in_r²SCAN_eV": 1.45, "final-state_part_in_r²SCAN_eV": 1.21}, {"from": "free iPrOH's O bonded to H and C", "eV": {"r²SCAN": 0.2, "HSE06": 0.25, "PBEsol": 0.1}, "initial-state_part_in_r²SCAN_eV": 2.21, "final-state_part_in_r²SCAN_eV": -2.01}], "in_r²SCAN": {"bader_charge_without_and_with_the_hole_e": [-1.24, -0.76], "species'_gain_of_bader_electrons_with_the_hole": 0.22, "correction_for_the_hole's_images_already_included_eV": 2.9}}, {"line": "C 1s", "atom": "C2", "which_is": "C in iPrOH, bonded to H, O and 2 C", "atoms_like_it_with_itself": 1, "bond_lengths_ang": {"H": [1.09], "O": [1.46], "C": [1.51, 1.51]}, "height_over_the_clean_face's_outermost_heavy_atom_ang": 1.4, "binding_energy_eV": {"r²SCAN": 292.61, "HSE06": 292.73, "PBEsol": 292.54}, "shifts": [{"from": "free iPrOH's C bonded to H, O and 2 C", "eV": {"r²SCAN": 0.36, "HSE06": 0.43, "PBEsol": 0.23}, "initial-state_part_in_r²SCAN_eV": 1.52, "final-state_part_in_r²SCAN_eV": -1.16}], "in_r²SCAN": {"bader_charge_without_and_with_the_hole_e": [0.44, -0.6], "species'_gain_of_bader_electrons_with_the_hole": 0.14, "correction_for_the_hole's_images_already_included_eV": 3.06}}, {"line": "C 1s", "atom": "C3", "which_is": "C in iPrOH, bonded to 3 H and C", "atoms_like_it_with_itself": 2, "bond_lengths_ang": {"H": [1.09, 1.09, 1.1], "C": [1.51]}, "height_over_the_clean_face's_outermost_heavy_atom_ang": 1.4, "binding_energy_eV": {"r²SCAN": 290.63, "HSE06": 290.7, "PBEsol": 290.54}, "shifts": [{"from": "free iPrOH's C bonded to 3 H and C (the mean of 2 such atoms, at 290.64 eV in r²SCAN, which lie from 290.56 to 290.73)", "eV": {"r²SCAN": -0.01, "HSE06": 0.04, "PBEsol": -0.13}, "initial-state_part_in_r²SCAN_eV": 1.12, "final-state_part_in_r²SCAN_eV": -1.13}], "in_r²SCAN": {"bader_charge_without_and_with_the_hole_e": [0.08, -1.13], "species'_gain_of_bader_electrons_with_the_hole": 0.1, "range_of_the_like_atoms'_initial-state_shifts_from_this_one_eV": [0.0, 0.12], "correction_for_the_hole's_images_already_included_eV": 3.08}}, {"line": "Zn 2p3/2", "atom": "Zn4", "which_is": "surface Zn bonded to 3 O, and to O of the species", "atoms_like_it_with_itself": 1, "bond_lengths_ang": {"O": [1.9, 1.97, 2.03], "species O": [2.01]}, "height_over_the_clean_face's_outermost_heavy_atom_ang": -1.6, "binding_energy_eV": {"r²SCAN": 1027.46, "HSE06": 1027.6, "PBEsol": 1027.31}, "shifts": [{"from": "the substrate's own line", "eV": {"r²SCAN": 0.3, "HSE06": 0.31, "PBEsol": 0.31}, "initial-state_part_in_r²SCAN_eV": 0.12, "final-state_part_in_r²SCAN_eV": 0.18}], "in_r²SCAN": {"bader_charge_without_and_with_the_hole_e": [1.31, 1.91], "correction_for_the_hole's_images_already_included_eV": 2.63}}], "agreement_of_the_functionals": {"shifts_whose_sign_they_agree_on": 4, "shifts_whose_sign_they_disagree_on": 0, "other_shifts_within_0.1_eV_of_zero_in_one_or_more": 1, "their_mean_span": "0.13 eV, or 18% of the shifts' mean size"}, "clean_face's_top_atoms'_binding_energies_in_r²SCAN_eV": ["Zn bonded to 3 O, 3.0 Å deep: 1027.48", "Zn bonded to 3 O, 1.9 Å deep: 1028.13", "O bonded to Ga and In, 0.0 Å deep: 535.19", "O bonded to 2 Ga and Zn, 3.1 Å deep: 536.43", "O bonded to Zn and 2 Ga, 0.9 Å deep: 537.14", "O bonded to Ga, Zn and In, 2.0 Å deep: 536.06", "O bonded to Ga, Zn and In, 2.1 Å deep: 536.50", "O bonded to 3 Ga, 2.8 Å deep: 535.98", "O bonded to 3 Ga, 1.5 Å deep: 537.15", "O bonded to 2 Ga, 0.4 Å deep: 535.70"], "structure": {"about": "In Å, with z along the outward normal. The atoms with lines are numbered, and the rest of the species and the slab's nearest atoms follow.", "cell_ang": [[10.829, 0.0, 0.0], [0.318, 10.751, 0.0], [0.0, 0.0, 24.0]], "atoms": ["O1 0.00 0.00 0.00", "C2 -0.10 0.79 1.22", "C3 1.09 1.72 1.24", "Zn4 -0.06 0.97 -1.76", "C -1.43 1.52 1.25", "H -1.51 2.22 0.42", "H -2.26 0.82 1.20", "H -1.53 2.09 2.18", "H -0.04 0.08 2.05", "H 2.02 1.16 1.18", "H 1.05 2.44 0.41", "H 1.10 2.31 2.16", "H -0.71 -0.72 -0.01", "O -1.84 -1.83 -0.47", "O 0.25 2.82 -2.09", "O -1.93 0.77 -2.34", "O 1.24 -0.30 -2.66", "O 2.19 4.71 -0.12", "Ga -2.38 -0.96 -2.03", "Ga -0.82 -3.06 -1.40", "O 1.02 -3.04 -0.99", "Ga 0.75 -0.61 -4.42", "In 1.50 2.88 -3.85", "Zn 2.18 -1.78 -1.65", "O -1.13 -2.12 -2.95", "O 0.84 1.17 -4.97", "Zn 3.25 0.52 -2.49", "In 3.65 3.95 -1.28", "Ga -0.86 4.26 -2.44", "O 3.06 2.36 -2.46", "O -2.60 3.78 -2.55", "In -2.71 2.06 -3.83"]}, "run_times": ["the ground state of a slab in VASP, in PBEsol and then r²SCAN and then HSE06, with its answer to a field (105 atoms): 1,391 s on 16 vCPUs (AMD EPYC).", "a core hole of a slab in VASP, in PBEsol and then r²SCAN and then HSE06, 4 runs (105 atoms): 764 to 1,272 s each on 16 vCPUs (AMD EPYC, Intel Xeon)."]}